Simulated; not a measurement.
{"formula": "Y2Si2O7", "space_group": "C2/m", "property": "vacancy", "of": {"defect": "O vacancy", "site": ["O", "2c", 0, 0, 0.5], "charge": 0}, "method": {"name": "r²SCAN supercell, relaxed in a fixed cell", "program": "dft", "known_error": "In 25 pure metals the vacancy's energy was 0.3 eV from the measured one on average and up to 1.1 eV off, and O's in twelve oxides 0.8 eV and up to 1.9; no alloy or metallic compound was checked, and of magnetic compounds only two oxides, whose O vacancies were 0.3 and 0.9 eV too high."}, "notes": ["It is in a supercell of 88 atoms that repeats every 10.5 Å.", "In the compound the chemical potential of O is at most its element's, and wherever it is lower, the vacancy costs less by as much.", "Only the neutral defect was calculated, though in a crystal with a gap a charged one may cost less.", "An element's sites are numbered in the order in which the structure lists them.", "The remaining notes are on the crystal's structure and ground state.", "The gap in r²SCAN is typically 20 to 30% too narrow, by our tests."], "structure": {"cell": {"a": 6.884, "b": 8.992, "c": 4.733, "beta": 101.81}, "sites": [["Y", "4g", 0, 0.3066, 0], ["Si", "4i", 0.2178, 0, 0.4127], ["O", "2c", 0, 0, 0.5], ["O", "4i", 0.3798, 0, 0.7143], ["O", "8j", 0.2357, 0.1489, 0.2224]], "relaxed_in": "r²SCAN", "starting_structure": "a measured one from the Crystallography Open Database"}, "values": {"formation_energy_with_its_atom_put_in_its_element_eV": 6.06, "the_same_with_no_atom_moved_eV": 6.72, "element_as": "O₂ molecules", "change_of_net_moment_muB": 0.0}, "ground_state": {"method": "r²SCAN", "program": "dft", "energy_above_hull_meV_per_atom": 0, "magnetic_order": "none"}, "notes_on_the_results": {"notes": ["Of the sites that DFT relaxed, the cheapest is O1.", "Relaxing moves the nearest atoms: 2 Si by 0.31 Å inwards on average. The distances that shorten by 0.4 Å or more, to under 3.6 Å, are 1 Si–Si from 3.27 to 2.65 Å and 2 O–Si from 4.03 to 3.54 Å.", "The crystal's gap in r²SCAN is 5.45 eV, and the vacancy leaves 2.0 electrons in it, about 1.0 eV above the valence band.", "A learned potential (PET-OMat) gave DFT its first guesses, and found no other low minimum by pushing the atoms around this vacancy. From the undistorted crystal, DFT reached the same energy. Also relaxed: O2, 0.31 eV higher (its largest move is Si's 0.23 Å and its highest filled level lies about 2.0 eV above the valence band); O3, 0.45 eV higher (its largest move is Si's 0.20 Å and its highest filled level lies about 2.0 eV above the valence band)."]}, "run_times": {"this_property": ["The learned potential PET-OMat, relaxations of a supercell with a vacancy (87 atoms, 3 defect positions): 52 s on 16 vCPUs (AMD EPYC).", "r²SCAN relaxation in a fixed cell, 5 runs (9 k-points): from 50 s (88 atoms, 4 steps) to 6.1 min (87 atoms, 7 steps) on 16 vCPUs (AMD EPYC), summing to 13 min.", "r²SCAN single point, 12 runs (87 atoms): from 11 s (9 k-points) to 3.5 min (9 k-points, spin-polarised) on 16 vCPUs, summing to 13 min.", "r²SCAN single point, 2 runs (11 atoms): 3 s (72 k-points) and 4 s (128 k-points) on 4 vCPUs (AMD EPYC).", "Together these used 7.3 vCPU-hours.", "Its runs, timed or not, include those on the perfect crystal, but not any shared ones behind its element's energy."]}}